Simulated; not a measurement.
{"property": "core-level binding energies and their shifts (XPS)", "surface": "α-cristobalite SiO₂(101) with 4.9 single silanols per nm²", "species": "SnF4 (tin tetrafluoride), adsorbed whole. Its Sn is bonded to 2 O of the surface. It accepts 2 hydrogen bonds.", "structure_from": "r²SCAN+rVV10 in our DFT code relaxed it, after a search with a learned potential. It's the lowest structure found in which the adsorbate stays whole, and its reactions, which may lead lower, weren't searched for. In that functional it lies at -1.72 eV from the clean slab and the free adsorbate.", "series": ["Core levels after adsorption of compounds of Sn on α-cristobalite SiO₂(101) with 4.9 single silanols per nm², changing the ligands", "Core levels after adsorption of the compounds MF4 on α-cristobalite SiO₂(101) with 4.9 single silanols per nm², changing the central atom M", "Core levels after adsorption of SnF4 on the metals, nitrides and oxides that meet in selective deposition, changing the surface"], "slab": "The slab was cut from the bulk crystal, with two sheets of tetrahedra. Its lowest layers are held at the bulk's places, and their cut bonds are capped with H. Its top was annealed with the learned potential PET-MAD-S 1.6, and r²SCAN+rVV10 then chose among several forms. Here its cell has 64 O, 32 Si, 16 H, Sn and 4 F in all, on 1.63 nm², which makes 0.61 of the added species per nm².", "definition": "A binding energy is the energy that takes one electron out of that atom's core shell, with the other electrons relaxed and the nuclei held, as in the main line of an X-ray photoelectron spectrum (XPS). It counts from the clean face's vacuum level, with the substrate's own lines held where they are on the clean face, as spectra are aligned in practice. A measured spectrum counts from the sample's Fermi level, and so lies several eV lower, so it's the distances between the lines here, the substrate's included, that compare with one. A shift is this line less the other, so that a positive one is a higher binding energy. Its initial-state part is the change in the depth of the shell's Kohn–Sham level without a hole, and its final-state part is the rest, which is negative where the hole is better screened. Satellites, multiplets and vibrations are left out.", "method": "Plane-wave PAW DFT in VASP 6.6.1, in r²SCAN, HSE06 and PBEsol, all on that one structure, with a cutoff of 450 eV, real-space projectors, Gaussian smearing of 0.05 eV, the Γ point, and the Coulomb kernel cut off across the vacuum. The PAW files are O, Si_GW, H, Sn_d and F. Each energy is the difference of two self-consistent total energies, with and without the hole (ΔSCF). The hole is spherical and has no spin, and the rest of the core is frozen. The runs have no spin. The electron leaves the slab. Our own classical correction turns the thin slab, with a hole in every cell, into a thick solid with one hole. It treats the hole as a charge in a layered dielectric (after Komsa and Pasquarello, Phys. Rev. Lett. 110, 095505, 2013), whose permittivity is the slab's own answer to a field in r²SCAN. With a hole the bands' fillings are held, with few or no empty bands, so VASP's warnings of too few bands and of their order are expected. The energy is minimised until a step gains under 3 meV, or for at most 16 steps (twice, if those still gain over 30), in PBEsol from the ground state's orbitals, and then in each other functional from the last one's. That aims at the state which grows out of the ground state, though where the hole pulls an empty level down, electrons can drift into it. Charges are Bader's, from critic2, and count the hole's own. They're only a rough guide to a shift, since a hole makes its atom's basin swell, and the border between two atoms of one element moves easily. So a species' gain of Bader electrons overstates what the hole draws from the slab, most of all where its atom is bonded to the surface. A bond here is a distance within about 0.4 Å of the sum of two covalent radii.", "scale": "The calculation gives only differences, so each functional is made to match one measured line of each element, which no shift depends on: Sn 3d5/2 at 484.9 eV from the Fermi level in white tin (as given by the X-Ray Data Booklet), with HSE06 made to match r²SCAN on SnMe4 gas instead; F 1s at 694.31 eV in HF gas (as given by Beach, 1985); O 1s at 539.9 eV in H2O gas (as given by Ozaki et al., 2016); Si 2p3/2 at 107.1 eV in SiH4 gas (our estimate from the 107.3 eV that Ozaki et al., 2016 give for Si 2p, which we take for the doublet's centre). ", "known_errors": "Our lab check was on OH, water and small molecules on oxides, half of them on TiO₂. r²SCAN missed 14 measured shifts between two lines of one element in one sample by 0.30 eV on average, or 11% of their mean size (HSE06 by 0.31 eV and PBEsol by 0.29 eV), and by 1.1 at most, and had the right sign in 14 of the 14 of 0.2 eV or more. It missed 4 distances between lines of unlike elements by 0.34 eV on average, or 0.16% (HSE06 by 0.26 eV and PBEsol by 0.53 eV), and by 0.5 at most. That met our own marks. It had no case like this one, with such a species on this sort of substrate, so these values' errors may be larger. The scale of Sn is set in a metallic crystal, and carries over to other materials less well. On such scales r²SCAN's binding energies of gases were off from measurements by -0.1 to +0.1 eV for Sn, -1.2 to -0.3 eV for Ti, -1.1 to -0.3 eV for Cr, +0.3 to +0.4 eV for Fe and +0.2 to +0.9 eV for Co (at most 0.3%), and no other element was tested. A distance between such a line and another element's has that error too, and shifts between like compounds should be surer. On the molecules by which we chose the PAW files, r²SCAN's shifts differed on average from those of all-electron PySCF, whose whole core relaxes, by 0.03 eV for Sn (1%; 5 molecules; 0.17 eV in the final-state part alone), 0.03 eV for F (3%; 8 molecules; 0.01 eV in the final-state part alone), 0.03 eV for O (2%; 8 molecules; 0.05 eV in the final-state part alone) and 0.18 eV for Si (7%; 6 molecules; 0.11 eV in the final-state part alone). In tests on a few insulators and semiconductors, a line moved by 0.03 eV on average and 0.16 at most with the holes twice as far apart, at the same coverage (21 holes, in PBEsol); by 0.03 eV on average and 0.10 at most with a thicker slab (9 holes, in PBEsol); by 0.01 eV on average and 0.08 at most with a finer k-mesh (15 holes, in PBEsol); by 0.03 eV on average and 0.13 at most with a cutoff of 600 eV and exact projectors (9 holes, in r²SCAN). Between our thin slabs of one compound, the distance of the substrate's own lines from each other varies by up to about 0.4 eV (0.7 in SrTiO₃). No shift of a surface species from a free molecule was checked against measurements, and such a one also has the error of the face's vacuum level. The lines are for this coverage, and include the field of the species in the other cells. In three PBEsol tests outside metals, a quarter of the coverage moved a line by 0.14 to 0.37 eV, or 14 to 27% of the species' change to the vacuum level. A line also depends on its structure: bonds 0.02 Å shorter moved one molecule's Hf 4f by 0.22 eV.", "substrate": {"about": "Its own lines are of a hole on one atom near the clean slab's middle, which is only 4 Å under its outermost atoms, moved by their initial-state shifts to the mean of that element's atoms there.", "binding_energy_eV": {"Si 2p3/2": {"r²SCAN": 108.64, "HSE06": 108.69, "PBEsol": 108.4}, "O 1s": {"r²SCAN": 537.97, "HSE06": 537.95, "PBEsol": 537.94}}, "electronic_permittivity_in_the_slab's_middle_in_r²SCAN": 2.2, "change_of_the_vacuum_level_from_the_clean_face's_in_r²SCAN_eV": 0.68}, "lines": [{"line": "Sn 3d5/2", "atom": "Sn1", "which_is": "Sn in SnF4, bonded to 4 F, and to 2 O of the surface", "atoms_like_it_with_itself": 1, "bond_lengths_ang": {"F": [1.91, 1.92, 1.93, 1.94], "surface O": [2.24, 2.29]}, "height_over_the_clean_face's_outermost_heavy_atom_ang": 1.3, "binding_energy_eV": {"r²SCAN": 493.94, "HSE06": 494.14, "PBEsol": 493.64}, "shifts": [{"from": "free SnF4's Sn bonded to 4 F", "eV": {"r²SCAN": -2.18, "HSE06": -2.17, "PBEsol": -2.24}, "initial-state_part_in_r²SCAN_eV": -1.03, "final-state_part_in_r²SCAN_eV": -1.15}], "in_r²SCAN": {"bader_charge_without_and_with_the_hole_e": [2.73, 3.11], "species'_gain_of_bader_electrons_with_the_hole": 0.24, "correction_for_the_hole's_images_already_included_eV": 2.18}}, {"line": "F 1s", "atom": "F2", "which_is": "F in SnF4, bonded to Sn", "atoms_like_it_with_itself": 2, "bond_lengths_ang": {"Sn": [1.91]}, "height_over_the_clean_face's_outermost_heavy_atom_ang": 2.7, "binding_energy_eV": {"r²SCAN": 690.75, "HSE06": 690.71, "PBEsol": 690.73}, "shifts": [{"from": "free SnF4's F bonded to Sn", "eV": {"r²SCAN": -2.17, "HSE06": -2.2, "PBEsol": -2.18}, "initial-state_part_in_r²SCAN_eV": -1.52, "final-state_part_in_r²SCAN_eV": -0.65}], "in_r²SCAN": {"bader_charge_without_and_with_the_hole_e": [-0.71, 0.04], "species'_gain_of_bader_electrons_with_the_hole": 0.13, "range_of_the_like_atoms'_initial-state_shifts_from_this_one_eV": [0.0, 0.08], "correction_for_the_hole's_images_already_included_eV": 2.31}}, {"line": "F 1s", "atom": "F3", "which_is": "F in SnF4, bonded to Sn", "atoms_like_it_with_itself": 2, "bond_lengths_ang": {"Sn": [1.93]}, "hydrogen_bonds": ["accepted from O, 1.70 Å from the H"], "height_over_the_clean_face's_outermost_heavy_atom_ang": 1.1, "binding_energy_eV": {"r²SCAN": 690.97, "HSE06": 690.93, "PBEsol": 690.94}, "shifts": [{"from": "free SnF4's F bonded to Sn", "eV": {"r²SCAN": -1.94, "HSE06": -1.98, "PBEsol": -1.97}, "initial-state_part_in_r²SCAN_eV": -1.05, "final-state_part_in_r²SCAN_eV": -0.89}], "in_r²SCAN": {"bader_charge_without_and_with_the_hole_e": [-0.72, 0.02], "species'_gain_of_bader_electrons_with_the_hole": 0.15, "correction_for_the_hole's_images_already_included_eV": 2.17}}, {"line": "O 1s", "atom": "O4", "which_is": "surface O bonded to H and Si, and to Sn of the species", "atoms_like_it_with_itself": 2, "bond_lengths_ang": {"H": [0.97], "Si": [1.68], "species Sn": [2.29]}, "height_over_the_clean_face's_outermost_heavy_atom_ang": -0.3, "binding_energy_eV": {"r²SCAN": 539.73, "HSE06": 539.73, "PBEsol": 539.6}, "shifts": [{"from": "the substrate's own line", "eV": {"r²SCAN": 1.76, "HSE06": 1.78, "PBEsol": 1.66}, "initial-state_part_in_r²SCAN_eV": 1.53, "final-state_part_in_r²SCAN_eV": 0.23}], "in_r²SCAN": {"bader_charge_without_and_with_the_hole_e": [-1.45, null], "range_of_the_like_atoms'_initial-state_shifts_from_this_one_eV": [0.0, 0.15], "correction_for_the_hole's_images_already_included_eV": 2.04}}], "agreement_of_the_functionals": {"shifts_whose_sign_they_agree_on": 4, "shifts_whose_sign_they_disagree_on": 0, "their_mean_span": "0.06 eV, or 3% of the shifts' mean size"}, "clean_face's_top_atoms'_binding_energies_in_r²SCAN_eV": ["O bonded to H and Si, 0.3 Å deep: 538.52", "O bonded to 2 Si, 1.3 Å deep: 538.13", "O bonded to 2 Si, 1.9 Å deep: 538.04", "O bonded to 2 Si, 2.9 Å deep: 537.98"], "structure": {"about": "In Å, with z along the outward normal. The atoms with lines are numbered, and the rest of the species and the slab's nearest atoms follow.", "cell_ang": [[12.857, 0.0, 0.0], [-2.052, 12.692, 0.0], [0.0, 0.0, 21.0]], "atoms": ["Sn1 0.00 0.00 0.00", "F2 1.37 0.05 1.33", "F3 -0.29 1.90 -0.22", "O4 -1.60 -0.13 -1.63", "F 0.32 -1.83 -0.56", "F -1.63 -0.33 0.95", "H -2.31 -0.31 -0.99", "Si -1.80 -0.74 -3.18", "H 1.57 -2.81 -1.16", "H -1.46 2.98 -0.81", "O 1.79 0.40 -1.28", "H 2.53 0.30 -0.66", "O -1.26 0.41 -4.16", "O -0.93 -2.07 -3.31", "O 2.23 -3.36 -1.62", "O -2.11 3.54 -1.28", "O -3.34 -1.10 -3.41", "O 0.71 1.83 -3.11", "Si -0.49 1.84 -4.20", "Si 2.07 1.04 -2.79"]}, "run_times": ["the ground state of a slab in VASP, in PBEsol and then r²SCAN and then HSE06, with its answer to a field (117 atoms): 1,356 s on 16 vCPUs (AMD EPYC).", "a core hole of a slab in VASP, in PBEsol and then r²SCAN and then HSE06, 4 runs (117 atoms): 601 to 784 s each on 16 vCPUs (AMD EPYC)."]}